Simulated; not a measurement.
{"formula": "SrTi4O8", "space_group": "P-1", "property": "dielectric response", "method": {"name": "r²SCAN+U (U = 1.4 eV on Ti) finite displacements for the vibrations and the Born charges, by forces and Berry phases, and HSE06 perturbation theory for the electronic permittivity, at 0 K, in its magnetic order and averaged over that order's domains", "program": "dft", "known_error": "In our tests of this method on magnetic insulators in which HSE06 gave a value, most of them with a U, the electronic permittivity was typically 5% from the measured one (12 crystals, whose mean errors reached 10%), and the static one typically 7% (15, many measured at room temperature, whose mean errors reached 21%)."}, "notes": ["Perturbation theory here doesn't take r²SCAN with spin, so the electronic permittivity is HSE06's, on the same structure.", "The indices and the reflectance, at normal incidence, hold well below the gap and above the vibrations, and the polarisability is by Clausius and Mossotti's relation. A single permittivity is a mean over directions, and the single index and the reflectance follow from the mean electronic permittivity. The principal indices are listed lowest first, and the birefringence is their spread.", "Tensors have x along a and y in the plane of a and b, and a Born tensor is that of the atom at its site's listed position, with a row for each direction of the field. An element's sites are numbered in the structure's order.", "The listed frequencies are harmonic, at Γ and transverse, with each degenerate set given once. Stability away from Γ wasn't calculated.", "The remaining notes are on the crystal's structure and ground state.", "r²SCAN+U can choose the wrong magnetic order, or give one to a crystal that really has none.", "A U can give moments to a compound with one d electron that really has none, as it does the metal SrVO₃, and VO₂, whose ions really pair.", "With a U, an order of the d orbitals can distort a crystal far more than it really does."], "caution": "Some of these results are doubtful; see the notes after them.", "structure": {"cell": {"a": 6.006, "b": 6.022, "c": 6.625, "alpha": 63.21, "beta": 78.73, "gamma": 60.62}, "sites": [["Sr", "1a", 0, 0, 0], ["Ti", "2i", 0.0101, 0.7191, 0.553], ["Ti", "2i", 0.4984, 0.2485, 0.5053], ["O", "2i", 0.155, 0.3245, 0.6807], ["O", "2i", 0.1575, 0.8432, 0.6777], ["O", "2i", 0.3058, 0.6842, 0.342], ["O", "2i", 0.319, 0.1868, 0.328]], "relaxed_in": "r²SCAN+U (U = 1.4 eV on Ti)", "starting_structure": "a calculated one from the Alexandria database"}, "values": {"static_permittivity": 24.1, "electronic_permittivity": 3.94, "ionic_permittivity": 20.1, "refractive_index": 1.98, "principal_refractive_indices": [1.614, 2.111, 2.179], "birefringence": 0.565, "reflectance_below_the_gap": 0.109, "electronic_polarisability_Å3_per_formula_unit": 22.0, "static_permittivity_tensor": [[27.6, 11.2, 0.24], [11.2, 39.2, -0.26], [0.24, -0.26, 5.5]], "electronic_permittivity_tensor": [[4.6, -0.15, -0.01], [-0.15, 4.6, 0.03], [-0.01, 0.03, 2.61]], "born_charges_e": [{"site": "Sr", "mean": 2.73, "tensor": [[2.04, 0.15, 0.11], [0.16, 2.21, 0.02], [-0.03, 0, 3.94]]}, {"site": "Ti1", "mean": 4.79, "tensor": [[6.12, -0.01, -0.55], [0.07, 6.39, 0.13], [-0.07, 0, 1.87]]}, {"site": "Ti2", "mean": 3.07, "tensor": [[4.63, 0.66, 1.06], [0.32, 3.25, -0.03], [0.17, 0.11, 1.35]]}, {"site": "O1", "mean": -2.21, "tensor": [[-2.43, -0.69, 0.18], [-0.13, -2.79, 0], [0.21, 0.26, -1.41]]}, {"site": "O2", "mean": -2.34, "tensor": [[-2.73, -0.5, -0.01], [-0.53, -2.92, -0.34], [-0.13, -0.34, -1.38]]}, {"site": "O3", "mean": -2.21, "tensor": [[-2.99, -0.05, -0.44], [0.03, -2.21, 0.22], [-0.18, 0.04, -1.43]]}, {"site": "O4", "mean": -2.47, "tensor": [[-3.63, 0.51, -0.3], [0.15, -2.82, 0.01], [0.02, -0.08, -0.97]]}], "infrared_active_frequencies_cm-1": [88, 104, 128, 167, 215, 240, 310, 332, 378, 385, 396, 432, 471, 505, 535, 583, 595, 671], "permittivity_that_each_adds": [0.55, 3.36, 6.27, 0.34, 1.67, 1.57, 2.66, 0.75, 0.37, 0.67, 0.48, 0.31, 0.04, 0.55, 0.29, 0.09, 0.09, 0.06], "other_optical_frequencies_cm-1": [164, 182, 217, 222, 301, 313, 352, 387, 398, 404, 418, 459, 490, 508, 553, 610, 614, 637], "highest_polar_longitudinal_frequency_cm-1": 765}, "ground_state": {"method": "r²SCAN+U", "program": "dft", "energy_above_hull_meV_per_atom": 78, "magnetic_order": "antiferromagnetic"}, "notes_on_the_results": {"notes": ["Of the 20.1 that the ions add to the mean permittivity, 6.27 comes from the vibration at 128 cm⁻¹ (kinetic energy 55% Ti, 31% O and 14% Sr), 3.36 from that at 104 cm⁻¹ (67% Sr, 17% Ti and 16% O) and 2.66 from that at 310 cm⁻¹ (70% O and 29% Ti). The lowest vibration that adds 0.1 or more is at 88 cm⁻¹ (73% Sr and 20% Ti), and adds 0.55. The polar vibrations' mean frequency, weighted by what each adds and taken over inverse squares, is 150 cm⁻¹.", "The lowest optical vibration's kinetic energy is 73% Sr and 20% Ti, and the highest one's 90% O and 10% Ti.", "Where the gap without exact exchange is narrow or closed, as it is here, HSE06's electronic permittivity can be far off.", "The structure's symmetry forbids piezoelectricity.", "For comparison, the crystal was relaxed again and calculated wholly in PBEsol, with a U of 4 eV on Ti. Its volume there is the same. Its gap on the k-mesh is then 1.73 eV. That gives a mean electronic permittivity of 4.02 and a static one of 19.6, with the lowest vibration at 89 cm⁻¹. That relaxation, and any run in PBEsol with phonons or Berry phases, count in this record's times, but not in its values.", "The remaining notes are on the crystal's structure and ground state.", "The crystal's relaxation began in space group C2/m with 13 atoms in the primitive cell, and didn't keep that symmetry.", "Against the structure on which the magnetic orders were first compared, the lowest one's relaxation shifts atoms by up to 0.07 Å."]}, "run_times": {"this_property": ["r²SCAN+U finite-difference Γ-point phonons with their ground state (13 atoms, 5×5×5 k-mesh, spin-polarised): 23 min on 16 vCPUs (AMD EPYC).", "r²SCAN+U single point with Berry-phase polarisation, 79 runs (13 atoms, 6×6×6 k-mesh, spin-polarised): 86 s to 2.5 min each on 16 vCPUs, summing to 2.4 h.", "HSE06 single point (13 atoms, 48 k-points, spin-polarised): 12 min on 16 vCPUs (AMD EPYC).", "HSE06 DFPT permittivity and Born charges with their ground state (13 atoms, 48 k-points, further k-points of its own for the field's response, spin-polarised): 7.0 min on 32 vCPUs (AMD EPYC).", "PBEsol+U single point, 4 runs (spin-polarised): from 17 s (26 atoms, 32 k-points) to 70 s (26 atoms, 108 k-points) on 16 vCPUs (AMD EPYC), summing to 2.5 min.", "PBEsol+U search for the lowest filling of the orbitals (26 atoms, 8 k-points, spin-polarised, light settings): 2.8 min on 4 vCPUs (AMD EPYC).", "PBEsol+U relaxation (26 atoms, 32 k-points, spin-polarised, 6 steps): 46 s on 16 vCPUs (AMD EPYC).", "PBEsol+U single point with band energies, 3 runs (13 atoms, 6×6×6 k-mesh, spin-polarised): from 28 s (bands at 15 k-points) to 47 s (bands at 228 k-points) on 16 vCPUs (AMD EPYC), summing to 1.9 min.", "PBEsol+U DFPT Γ-point phonons, permittivity and Born charges with their ground state (13 atoms, 100 k-points, 144-point k-mesh for the field's response in a reduced basis, 8×8×8 k-mesh for the sum of the electric susceptibility, spin-polarised): 28 min on 16 vCPUs (AMD EPYC).", "Together these used 61 vCPU-hours."]}}